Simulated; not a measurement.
{"formula": "NaN3", "space_group": "R-3m", "property": "elastic stiffness", "method": {"name": "r²SCAN, from the stresses under strains of about 1% with the atoms relaxed, at 0 K", "program": "dft", "known_error": "In our tests of r²SCAN on semiconductors and insulators without moments, the bulk modulus was typically 6% from the measured one (167 crystals), and the shear modulus 4%, mostly too high (57)."}, "notes": ["The constants are the independent ones, in Voigt's notation, with x along a and y in the plane of a and b.", "The remaining notes are on the crystal's structure and ground state.", "r²SCAN makes azides too stable beside N₂. So an azide can seem stable though the real one would release energy by giving off N₂.", "The gap in r²SCAN is typically 20 to 30% too narrow, by our tests."], "structure": {"cell": {"a": 3.61, "c": 15.251}, "sites": [["Na", "3a", 0, 0, 0], ["N", "3b", 0, 0, 0.5], ["N", "6c", 0, 0, 0.4231]], "relaxed_in": "r²SCAN", "starting_structure": "a measured one from the Crystallography Open Database"}, "values": {"bulk_modulus_GPa": null, "shear_modulus_GPa": null, "young_modulus_GPa": null, "poisson_ratio": null, "elastically_stable": false, "elastic_constants_GPa": {"C11": 37.9, "C12": 14.0, "C13": 21.8, "C33": 104, "C44": -6.3, "C14": -0.4}, "density_g_per_cm3": 1.88}, "measured": ["Measured: density 1.846 g/cm³ (hexagonal, 293 K).", "Measured: density 1.846 g/cm³ (F5_1, trigonal)."], "ground_state": {"method": "r²SCAN", "program": "dft", "energy_above_hull_meV_per_atom": 0, "magnetic_order": "none"}, "notes_on_the_results": {"notes": ["The crystal is mechanically unstable, and has no moduli: the strain ε₄ lowers its energy."]}, "run_times": {"this_property": ["r²SCAN relaxation in a fixed cell for the elastic constants, 5 runs (4 atoms, 320 k-points): from 6 s (1 step) to 12 s (5 steps) on 4 vCPUs (AMD EPYC), summing to 47 s."]}}